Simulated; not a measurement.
{"formula": "Ag2In2SeS3", "space_group": "C2", "property": "refractive index and optical absorption", "method": {"name": "r²SCAN+rVV10 by independent particles, moved to HSE06's gap, without excitons, local fields, phonons or spin–orbit coupling", "program": "dft", "known_error": "In our tests on 54 crystals with direct gaps over 1.2 eV, it missed the refractive index measured below the gap by 3% on average, while Abbe numbers were about a quarter too high, and absorption near the edge was often only half the measured."}, "notes": ["The onsets share the error of HSE06's gap. In our tests on 80 compounds of Cu or Ag, HSE06 missed the measured gap by 0.35 eV on average, and was usually too narrow.", "The remaining notes are on the crystal's structure and ground state.", "r²SCAN+rVV10 puts Cu's and Ag's filled d levels too high, so such a compound's gap is typically 0.6 to 1.1 eV too narrow, and can close."], "values": {"refractive_index_at_long_wavelengths": 2.55, "electronic_permittivity": 6.5, "refractive_index_at_589_nm": 2.73, "refractive_index_at_589_nm_by_polarisation": {"nearly perpendicular to the bc plane": 2.65, "along b": 2.76, "at 4° from c": 2.78}, "birefringence_at_long_wavelengths": 0.046, "birefringence_at_589_nm": 0.13, "abbe_number": null, "onset_of_direct_absorption_at_1_per_μm_eV": 1.45, "onset_above_band_gap_eV": 0.1, "onset_of_direct_absorption_at_10_per_μm_eV": 2.72, "direct_absorption_at_589_nm_per_μm": 6.3, "efficiency_of_an_ideal_solar_cell_0.5_μm_thick_by_direct_absorption_percent": 30.3}, "structure": {"cell": {"a": 12.831, "b": 5.874, "c": 5.975, "beta": 117.36}, "sites": [["Ag", "4c", 0.1349, 0, 0.865], ["In", "4c", 0.1249, 0.4865, 0.3767], ["Se", "2a", 0, 0.746, 0], ["S", "2b", 0, 0.2497, 0.5], ["S", "4c", 0.2479, 0.2333, 0.2634]], "relaxed_in": "r²SCAN+rVV10", "starting_structure": "a calculated one from the Open Quantum Materials Database"}, "ground_state": {"method": "r²SCAN+rVV10", "program": "dft", "energy_above_hull_meV_per_atom": 7, "magnetic_order": "none"}, "notes_on_the_results": {"notes": ["Every transition is moved up by 0.65 eV, which makes the least direct gap 1.35 eV, as in HSE06. That is also its band gap.", "The transition across r²SCAN+rVV10's least direct gap, at Γ, is allowed: its Kane energy 2|p|²/m is 1.9 eV, as a mean over polarisations.", "Some polarisation reaches 1 per μm at 1.36 eV, and at 1.60 eV all of them do, a spread of 0.24 eV.", "Up to 8 eV, the mean ε₂, smoothed, has peaks of 4.6 at 4.2 eV and 8.7 at 7.2 eV.", "Light of 589 nm lies above the direct gap, so the index there is the real part of a complex one, which we haven't tested and which can change fast with the wavelength. The mean index doesn't rise from 656 nm to 486, where it is 2.75 and 2.74, so it has no Abbe number.", "Sunlight (AM1.5G) offers 34.8 mA/cm² above the band gap of 1.35 eV, of which a film 500 nm thick on a mirror, with no reflection at its front, absorbs 31.4. With only the radiative loss of a perfect absorber with that gap, a film's efficiency would be 30.3%."]}, "run_times": {"this_property": ["HSE06 single point with band energies (8 atoms, 75 k-points, bands at 1 k-point): 54 s on 16 vCPUs (AMD EPYC).", "r²SCAN+rVV10 single point with independent-particle optics, 2 runs (8 atoms, 180 k-points): 33 s (1 k-point for the optics, 13 empty bands) and 14 min (37 empty bands) on 4 vCPUs.", "Together these used 74 vCPU-minutes."]}}